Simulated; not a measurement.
{"formula": "LaPtAu4", "space_group": "R3m", "property": "Mössbauer parameters", "of": {"nucleus": "197Au"}, "method": {"name": "r²SCAN", "program": "dft", "known_error": "Those of linear gold(I) were 11 to 38% too small, and those of square-planar gold(III) up to 1.9 mm/s off, most of all where the measured one is near zero."}, "notes": ["Spin–orbit coupling is left out, which can move the gradients at and beside Pt and Au. In our tests it moved some heavy elements' by next to nothing, and Bi's in Bi₂Se₃ by over half."], "values": {"sites": {"Au1": {"isomer_shift_mm_per_s": null, "quadrupole_splitting_mm_per_s": 0.58, "Vzz_1e21_V_per_m2": 5.44, "asymmetry": 0, "Vzz_axis": "along c (towards a neighbouring La)"}, "Au2": {"isomer_shift_mm_per_s": null, "quadrupole_splitting_mm_per_s": -3.3, "Vzz_1e21_V_per_m2": -31.1, "asymmetry": 0.03, "Vzz_axis": "at 27° to its shortest bond (to Pt)"}}}, "structure": {"cell": {"a": 5.529, "c": 13.534}, "sites": [["La", "3a", 0, 0, 0], ["Pt", "3a", 0, 0, 0.3725], ["Au", "3a", 0, 0, 0.7478], ["Au", "9b", 0.1676, 0.8324, 0.2051]], "relaxed_in": "r²SCAN", "starting_structure": "a calculated one, made by putting other elements into a structure from the Materials Project or the Crystallography Open Database and relaxing it with the learned potential PET-OMat"}, "ground_state": {"method": "r²SCAN", "program": "dft", "energy_above_hull_meV_per_atom": 11, "magnetic_order": "none"}, "notes_on_the_results": {"notes": ["The parameters are for atoms at rest. Velocities are for the γ ray of 77.3 keV. The splitting has the sign of eQVzz, for the ground level's tabulated quadrupole moment Q of +547 mb (Stone, IAEA, INDC(NDS)-0833, 2021). A site's number counts its element's sites in the structure's order.", "At Au1 the isomer shift comes out as +1.84 mm/s.", "At Au2 the isomer shift comes out as +2.23 mm/s.", "By Löwdin's projections in the DFT code, Au1's d orbitals hold 9.76 electrons, and dxy + dx²−y² − (dxz + dyz)/2 − dz² is 0.00, with z along the axis of Vzz; Au2's d orbitals hold 9.66 electrons, and dxy + dx²−y² − (dxz + dyz)/2 − dz² is +0.04, with z along the axis of Vzz. These counts move charge from anions to cations, so they compare only between sites with like neighbours, and to about 0.03 electron. A positive imbalance makes Vzz more positive, but uneven p orbitals, which aren't counted, often outweigh it.", "The isomer shift is against a source in Pt, from the density at the nucleus by a straight line that is fitted to the measured shifts of 12 sites. It misses those by nearly a fifth of their range, so the shift isn't given as a value."]}, "run_times": {"this_property": ["r²SCAN single point with electric field gradients (6 atoms, 15×15×15 k-mesh): 68 s on 4 vCPUs (Intel Xeon).", "r²SCAN single point with electric field gradients on a coarser k-mesh as a check (6 atoms, 12×12×12 k-mesh): 78 s on 4 vCPUs (Intel Xeon).", "r²SCAN single point (6 atoms, 9×9×9 k-mesh): 23 s on 4 vCPUs (AMD EPYC).", "Together these used 11 vCPU-minutes."]}}